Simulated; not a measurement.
{"formula": "Ba3Pt2Ag2Zn4", "space_group": "P-3m1", "property": "plasma frequency and Fermi velocity", "method": {"name": "r²SCAN", "program": "The DFT code and BoltzTraP2 26.3.1", "known_error": "In our tests on 28 metals, its plasma frequencies missed the measured ones by 13% in the median and were mostly too high, most of all in the magnets Fe and FeSn, at 1.7 and 2.6 times the measured."}, "notes": ["BoltzTraP2 interpolated the bands from 635 irreducible k-points. The sums over the Fermi surface are at 300 K, without spin–orbit coupling. The plasma frequency is Drude's, unscreened. All electrons are taken to have one mean free path λ, which isn't calculated. Correlations that make electrons heavier are left out."], "structure": {"cell": {"a": 4.487, "c": 16.477}, "sites": [["Ba", "1a", 0, 0, 0], ["Ba", "2c", 0, 0, 0.2731], ["Pt", "2d", "1/3", "2/3", 0.137], ["Ag", "2d", "1/3", "2/3", 0.5847], ["Zn", "2d", "1/3", "2/3", 0.4259], ["Zn", "2d", "1/3", "2/3", 0.8627]], "relaxed_in": "r²SCAN", "starting_structure": "a calculated one from the Alexandria database"}, "values": {"plasma_frequency_eV": 3.82, "rms_fermi_velocity_1e5_m_per_s": 6.52, "resistivity_times_mean_free_path_1e-16_ohm_m2": 24.1, "lowest_plasma_frequency_eV": 2.79, "highest_plasma_frequency_eV": 4.25, "resistivity_times_mean_free_path_along_best_axis_1e-16_ohm_m2": 19.4, "resistivity_times_mean_free_path_along_worst_axis_1e-16_ohm_m2": 46.7}, "ground_state": {"method": "r²SCAN", "program": "dft", "energy_above_hull_meV_per_atom": 107, "magnetic_order": "none"}, "notes_on_the_results": {"notes": ["The plasma frequency is 4.25 eV in the ab plane and 2.79 along c, with a root mean square of 3.82. On their own k-mesh, these sums have 0.34 states per eV and atom at the Fermi level.", "The resistivity times λ is 19.4 × 10⁻¹⁶ Ω m² in the ab plane and 46.7 along c, with a harmonic mean of 24.1."]}, "run_times": {"this_property": ["r²SCAN single point with band energies, 7 runs (11 atoms, 225 k-points): from 7 s (bands at 38 k-points) to 71 s (bands at 320 k-points) on 16 vCPUs, summing to 3.5 min.", "BoltzTraP2, band interpolation and Boltzmann transport, 4 runs (11 atoms, 6 bands): from 8 s (38 irreducible k-points) to 10 s (635 irreducible k-points) on 4 vCPUs (AMD EPYC), summing to 34 s.", "Together these used 58 vCPU-minutes."]}}